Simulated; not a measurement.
{"formula": "Nb2Se9", "space_group": "P-1", "property": "point defect", "of": {"defect": "Sb on Se's site", "site": ["Se", "2i", 0.0759, 0.8405, 0.1747]}, "method": {"name": "DD-RSH-CAM supercell at one k-point, with the atoms held where r²SCAN+rVV10 left them after a search in PBEsol, and corrected for its size", "program": "VASP 6.6.1, with our DFT code for the band gap and the permittivities, and pydefect 0.10.1 for the correction", "known_error": "Four deep acceptors' levels were 0.4 to 1.2 eV deeper than measured."}, "notes": ["VASP then ran DD-RSH-CAM on three of the defect's structures and on the perfect cell, with the atoms held. Those are the states that were stable in r²SCAN or might become so, and the hybrid hasn't tested any other charge. The valence-band top is the perfect cell's highest level, moved by r²SCAN's step from its k-point to the true top, and the gap of 1.6 eV is DD-RSH-CAM's by our DFT code. DD-RSH-CAM's share of exact exchange falls from 100% at short range to 12% at long range, which is the inverse of the crystal's electronic permittivity, and is half way between at 0.4 Å. Where a band edge is made of d levels whose shell isn't full, DD-RSH-CAM's gap can be far too wide: by 1 to 3 eV in the monoxides from MnO to NiO (Liu et al., 2020, J. Phys.: Condens. Matter 32, 015502). In our tests it is 0.7 eV too wide in TiO₂, whose shell is empty, and in LiCoO₂, whose cobalt has no moment, it is 6.5 eV where HSE06 gives 4.2.", "Only the nearest neighbours are listed, so longer bonds may be left out."], "caution": "Some of these results are doubtful; see the notes after them.", "structure": {"cell": {"a": 8.213, "b": 8.351, "c": 8.464, "alpha": 98.83, "beta": 94.66, "gamma": 91.96}, "sites": [["Nb", "2i", 0.0838, 0.1375, 0.1023], ["Nb", "2i", 0.4109, 0.4022, 0.3626], ["Se", "2i", 0.0515, 0.5936, 0.7793], ["Se", "2i", 0.0759, 0.8405, 0.1747], ["Se", "2i", 0.1089, 0.2878, 0.4146], ["Se", "2i", 0.1666, 0.0258, 0.8104], ["Se", "2i", 0.2303, 0.4265, 0.0884], ["Se", "2i", 0.311, 0.6824, 0.5046], ["Se", "2i", 0.4046, 0.0954, 0.1913], ["Se", "2i", 0.4646, 0.3039, 0.6445], ["Se", "2i", 0.4734, 0.6889, 0.917]], "relaxed_in": "r²SCAN+rVV10", "starting_structure": "a calculated one from the Materials Project"}, "values": {"host_band_gap_eV": 1.64, "stable_charges": [1, 0, -1], "transition_levels": [{"charges": "+1/0", "above_valence_band_eV": 0.24, "below_conduction_band_eV": 1.4}, {"charges": "0/-1", "above_valence_band_eV": 0.75, "below_conduction_band_eV": 0.89}]}, "ground_state": {"method": "r²SCAN+rVV10", "program": "our DFT code", "energy_above_hull_meV_per_atom": 0, "magnetic_order": "none"}, "notes_on_the_results": {"notes": ["Charges from +1 to −1 were calculated, in a supercell of 66 atoms whose images lie 11.9 Å apart. There, at one mean-value k-point, away from Γ, VASP relaxed nine defect structures with PBEsol, and then, with r²SCAN+rVV10, the best at each charge that the defect held. A relaxation stops, often at its first step in the second functional, once it is predicted to gain under 4 meV more in the first or 8 meV in the second, and that gain is counted. One that runs out of steps may have up to 50 meV left. The size correction (after Kumagai and Oba) uses a static permittivity of 7 to 22 by axis. Of three sites it is on the one that is lowest at a charge of −1, by 0.10 and 0.14 eV in PBEsol. Its other charges were started only there, and on another site its levels may differ. Of the nine sites that Se has, only three were calculated.", "As the Fermi level rises through the gap, the defect's charge goes from +1 to 0, then −1. (+1/0) lies 0.24 eV above the valence-band top and 1.40 eV below the conduction-band bottom. (0/−1) lies 0.75 eV above the valence-band top and 0.89 eV below the conduction-band bottom.", "Counting from the valence-band top, the study from r²SCAN+rVV10's energies, in HSE06's gap of 1.5 eV, has (+1/0) at 0.23 eV; (0/−1) at 0.65 eV. That puts (+1/0) 1.25 eV and (0/−1) 0.83 eV below HSE06's conduction-band bottom. Not all of that study's levels are settled.", "At a charge of −1, it has 2 Se at 2.56 to 2.75 Å and 2 Nb at 2.87 to 3.05 Å, where Se had 1 Se at 2.32 Å and 2 Nb at 2.64 Å, and lies 0.3 Å off the site. At a charge of 0, with one unpaired electron and 81% of the atoms' spin on two Nb, it has 2 Se at 2.56 to 3.02 Å and 2 Nb at 2.83 to 2.96 Å, where Se had 1 Se at 2.32 Å and 2 Nb at 2.64 Å. At a charge of +1, it has 2 Se at 2.57 to 3.09 Å and 2 Nb at 2.80 to 3.00 Å, where Se had 1 Se at 2.32 Å and 2 Nb at 2.64 Å.", "At a charge of −1, DD-RSH-CAM leaves a force of 0.8 eV/Å, net of any in the perfect cell, on an atom, so that state might gain up to some tenths of an eV by relaxing.", "The remaining notes are on the crystal's structure and ground state.", "At its size, the gap in r²SCAN+rVV10 is typically 20 to 40% too narrow, by our tests, and can be under half the real one."]}, "run_times": {"this_property": ["Our DFT code, r²SCAN DFPT permittivity and Born charges with their ground state (22 atoms, 48 k-points, further k-points of its own for the field's response): 2.5 min on 16 vCPUs (AMD EPYC).", "Our DFT code, RPA@r²SCAN dielectric matrix at one q-point with its ground state (22 atoms, 1 k-point, 2,382 empty bands, 100 eV screening cutoff): 64 s on 16 vCPUs (AMD EPYC).", "Our DFT code, DD-RSH-CAM single point (22 atoms, 24 k-points): 6.0 min on 32 vCPUs (AMD EPYC).", "Our DFT code, DD-RSH-CAM's screened stand-in single point with band energies (22 atoms, 24 k-points, bands at 3 k-points): 6.8 min on 32 vCPUs (AMD EPYC).", "Our DFT code, r²SCAN single point, 2 runs (22 atoms): 9 s (3×3×3 k-mesh) and 18 s (80 k-points) on 16 vCPUs (AMD EPYC).", "Our DFT code, r²SCAN single point with band energies, 4 runs (22 atoms): from 10 s (36 k-points, bands at 4 k-points) to 52 s (48 k-points, bands at 151 k-points) on 16 vCPUs (AMD EPYC), summing to 1.9 min.", "Our DFT code, HSE06 single point with band energies (22 atoms, 24 k-points, bands at 3 k-points): 6.0 min on 32 vCPUs (AMD EPYC).", "Our DFT code, r²SCAN DFPT Γ-point phonons, permittivity and Born charges with their ground state (22 atoms, 48 k-points, further k-points of its own for the field's response): 6.9 min on 16 vCPUs (AMD EPYC).", "pydefect, finite-size charge corrections, 10 runs: 2 to 3 s each on 4 vCPUs (AMD EPYC), summing to 22 s.", "Its runs, timed or not, include those on the perfect crystal, and the semilocal search for the defect's structures."]}}